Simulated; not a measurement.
{"formula": "ErH3", "space_group": "P-3c1", "property": "plasma frequency and Fermi velocity", "method": {"name": "r²SCAN", "program": "Our DFT code and BoltzTraP2 26.3.1", "known_error": "In our tests on 28 metals, its plasma frequencies missed the measured ones by 13% in the median and were mostly too high, most of all in the magnets Fe and FeSn, at 1.7 and 2.6 times the measured."}, "notes": ["The remaining notes are on the crystal's structure and ground state.", "Er is calculated as trivalent, with its 4f electrons held in the core, so their moment and levels are left out. Its PAW file is pslibrary's, regenerated with an added f projector that was set by agreement with VASP."], "caution": "Some of these results are doubtful; see the notes after them.", "values": {"plasma_frequency_eV": null, "rms_fermi_velocity_1e5_m_per_s": null, "resistivity_times_mean_free_path_1e-16_ohm_m2": null}, "structure": {"cell": {"a": 6.219, "c": 6.497}, "sites": [["Er", "6f", 0.3375, 0, 0.25], ["H", "2a", 0, 0, 0.25], ["H", "4d", "1/3", "2/3", 0.1876], ["H", "12g", 0.0321, 0.3529, 0.9095]], "relaxed_in": "r²SCAN", "starting_structure": "a calculated one from the Materials Project"}, "ground_state": {"method": "r²SCAN", "program": "our DFT code", "energy_above_hull_meV_per_atom": 0, "magnetic_order_without_4f_moments": "none"}, "notes_on_the_results": {"notes": ["The sums over the Fermi surface are at 300 K, without spin–orbit coupling. The plasma frequency is Drude's, unscreened. All electrons are taken to have one mean free path λ, which isn't calculated. Correlations that make electrons heavier are left out. The figures below failed a check, so they are only a guide, and aren't given as values.", "The plasma frequency is 0.35 eV in all directions. The root-mean-square velocity is 2.55 × 10⁵ m/s. On their own k-mesh, these sums have 0.006 states per eV and atom at the Fermi level.", "The resistivity times λ is 1100 × 10⁻¹⁶ Ω m² in all directions. A product of over 999 isn't given as a value, since it is only rough, and the k-mesh's noise can make it far too low.", "With under 0.02 states per eV and atom at the Fermi level the sums are unsure, since the k-meshes may miss or misjudge such small pockets of carriers. The valence and conduction bands overlap by next to nothing, if at all, so the number of carriers depends strongly on the temperature.", "A check of the slopes at some points suggests that the interpolation makes the plasma frequency about 4% too low.", "The remaining notes are on the crystal's structure and ground state.", "The ground state's bands, in r²SCAN, touch or overlap only slightly, and that functional can close a real gap."]}, "run_times": {"this_property": ["Our DFT code, r²SCAN single point with band energies, 24 runs (24 atoms, 5×5×5 k-mesh): from 5 s (bands at 55 k-points) to 45 s (bands at 1,863 k-points) on 16 vCPUs (AMD EPYC), summing to 9.0 min.", "BoltzTraP2, band interpolation and Boltzmann transport, 5 runs (24 atoms, 2 bands): from 4 s (55 irreducible k-points) to 23 s (2,083 irreducible k-points) on 4 vCPUs (AMD EPYC), summing to 41 s.", "BoltzTraP2, band interpolation and Boltzmann transport, 2 runs (24 atoms, 2 bands): 2.5 min (6,569 irreducible k-points) and 19 min (14,906 irreducible k-points) on 32 vCPUs (Intel Xeon).", "Together these used 14 vCPU-hours."]}}